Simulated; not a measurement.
{"formula": "Ac2PaPuN6", "space_group": "P2_1/c", "property": "electric field gradients and quadrupole couplings", "method": {"name": "r²SCAN", "program": "dft", "known_error": "In our tests on 74 crystals, none a known magnet or with a U, 83 quadrupole couplings lay typically 10% from the measured ones, but small ones can be far off, and in four salts with nearly degenerate d orbitals Fe's Mössbauer splittings were mostly 1.6 to 3 times too large."}, "notes": ["The gradients are for atoms at rest. Vzz is the tensor's principal value of largest size. A coupling is the size of eQVzz/h, for the isotope's tabulated quadrupole moment Q (Stone, IAEA, INDC(NDS)-0833, 2021). A site's number counts its element's sites in the structure's order.", "Spin–orbit coupling is left out, which can move the gradients at and beside Pa and Pu. In our tests it moved some heavy elements' by next to nothing, and Bi's in Bi₂Se₃ by over half.", "We haven't compared a gradient at Ac with measurement, so the known error doesn't cover it.", "The gradients are those of the magnetic state, whose order, uneven filling of the orbitals or slight distortion can give a site a gradient or an asymmetry that the structure's symmetry forbids. Where it makes a site's atoms differ, the largest is given. An NQR line leaves out the hyperfine field of that order, which would split it.", "The remaining notes are on the crystal's structure and ground state.", "Few compounds of Pa have been made, so a missing competing phase is likelier than usual.", "A partly filled 5f shell has several states in r²SCAN, and a calculation can end in one that is up to 0.1 eV per atom above the lowest, with another gap and another ranking of the magnetic orders.", "r²SCAN puts the filled 5f levels of plutonium too high and the empty ones too low, so the real gap may be much wider than r²SCAN's.", "The ground state's band edges weren't searched for again with spin–orbit coupling, so its gap with that may be too wide. The ground state's two gaps alone don't show whether spin–orbit coupling has inverted the bands.", "With spin–orbit coupling a gap in r²SCAN is usually too narrow, unless the bands are inverted, so it needn't be nearer the real one than the gap without.", "r²SCAN can choose the wrong magnetic order, or give one to a crystal that really has none."], "caution": "The crystal's structure or ground state is in some doubt; see the notes after the results.", "structure": {"cell": {"a": 6.092, "b": 6.056, "c": 10.5, "beta": 125.17}, "sites": [["Ac", "4e", 0.2558, 0.0199, 0.7508], ["Pa", "2a", 0, 0, 0], ["Pu", "2d", 0.5, 0, 0.5], ["N", "4e", 0.1843, 0.0118, 0.2576], ["N", "4e", 0.2771, 0.7129, 0.0383], ["N", "4e", 0.322, 0.2297, 0.0397]], "relaxed_in": "r²SCAN", "starting_structure": "a calculated one from the Alexandria database"}, "values": {"sites": {"Ac": {"Vzz_1e21_V_per_m2": -19.1, "asymmetry": 0.03}, "Pa": {"Vzz_1e21_V_per_m2": null}, "Pu": {"Vzz_1e21_V_per_m2": null}, "N1": {"Vzz_1e21_V_per_m2": -1.02, "asymmetry": 0.43, "Vzz_axis": "at 64° to its shortest bond (to Pu)", "isotope": "14N", "quadrupole_coupling_size_MHz": 0.505, "highest_NQR_line_MHz": 0.433}, "N2": {"Vzz_1e21_V_per_m2": -0.76, "asymmetry": 0.11, "Vzz_axis": "at 61° to its shortest bond (to Pu)", "isotope": "14N", "quadrupole_coupling_size_MHz": 0.375, "highest_NQR_line_MHz": 0.291}, "N3": {"Vzz_1e21_V_per_m2": -0.83, "asymmetry": 0.41, "Vzz_axis": "at 53° to its shortest bond (to Pu)", "isotope": "14N", "quadrupole_coupling_size_MHz": 0.411, "highest_NQR_line_MHz": 0.35}}}, "ground_state": {"method": "r²SCAN", "program": "dft", "energy_above_hull_meV_per_atom": 0, "magnetic_order": "antiferromagnetic"}, "notes_on_the_results": {"notes": ["In 10²¹ V/m², Vzz comes out as +8.6 (asymmetry 0.70) at Pa and +16.0 (asymmetry 0.30) at Pu. That isn't given as a value, since the f shell may be partly filled, and this calculation can't be relied on for which of its orbitals are filled.", "By Löwdin's projections, N1's p orbital along the axis of Vzz holds 1.32 electrons, and the two across it 1.29 each on average; N2's p orbital along the axis of Vzz holds 1.31 electrons, and the two across it 1.29 each on average; N3's p orbital along the axis of Vzz holds 1.30 electrons, and the two across it 1.30 each on average. These counts move charge from anions to cations, so they compare only between sites with like neighbours, and to about 0.03 electron. In our tests an imbalance of under 0.2 electron followed the gradient poorly.", "The remaining notes are on the crystal's structure and ground state.", "The ground state's moments on plutonium are the spins alone, without the orbital moments that spin–orbit coupling brings. The real moments on plutonium, and their order, may be quite different, or they may vanish."]}, "run_times": {"this_property": ["r²SCAN single point with electric field gradients (40 atoms, 54 k-points, spin-polarised): 2.2 min on 16 vCPUs (Intel Xeon).", "r²SCAN single point (40 atoms, 54 k-points, spin-polarised): 2.4 min on 16 vCPUs (Intel Xeon).", "Together these used 73 vCPU-minutes."]}}